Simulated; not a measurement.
{"formula": "Cs2CdI2Cl2", "space_group": "I4/mmm", "property": "orbital make-up of the electronic states", "method": {"name": "r²SCAN+rVV10, with Löwdin's projections of the states", "program": "our DFT code", "known_error": "In our tests on 61 crystals, our DFT code and VASP agreed within 0.05 eV on a centre and 1 point on a share nine times in ten, but another choice of orbitals often changes a share by 10 to 60% of itself, and typically moves a centre by 0.1 eV, or by 0.3 for an early metal's d and 0.7 for a metal's p."}, "notes": ["Our DFT code projects the states on free atoms' orbitals, made orthogonal by Löwdin's method, and our own script averages over energy, so counts and shares are approximate.", "A shell's centre is the mean energy of the middle 80% of its filled states, over all its element's atoms, and its marks are the means around their 10% and 90% points. Its count includes its share of the bonds, so a formally empty shell has one too.", "In our tests against measurement (in arXiv:1505.05245 and arXiv:2007.11150), r²SCAN put the d states of Zn and Cd 1.6 to 3.2 eV too high.", "Energies are from the valence-band top, and states are counted down to −17 eV. A shell may have gaps between its marks, so its centre is a mean and needn't be a level. Weight in a distant band can pull a mark far out, and the centre too.", "The shares of the highest filled and the lowest empty state are means over any states that are degenerate with them. Those within 0.3 eV can differ, since a flatter band nearby can outweigh that state.", "The empty d shell of Cs isn't projected on, so the other atoms' shares take in part of that weight.", "These states are calculated without spin–orbit coupling, which would split Cs 5p and I 5p.", "The remaining notes are on the crystal's structure and ground state.", "The gap of a halide in r²SCAN+rVV10 is typically 25 to 35% too narrow, by our tests.", "With spin–orbit coupling a gap in r²SCAN+rVV10 is usually too narrow, so it needn't be nearer the real one than the gap without."], "caution": "Some of these results are doubtful; see the notes after them.", "values": {"filled_shells": {"Cs 5p": {"electrons_per_atom": 6.0, "centre_eV": -6.55, "lower_mark_eV": -6.7, "upper_mark_eV": -6.4}, "Cd 4d": {"electrons_per_atom": 10.0, "centre_eV": -7.2, "lower_mark_eV": -7.4, "upper_mark_eV": -7.0}, "I 5p": {"electrons_per_atom": 5.6, "centre_eV": -0.47, "lower_mark_eV": -1.8, "upper_mark_eV": -0.1}, "Cl 3p": {"electrons_per_atom": 5.7, "centre_eV": -1.8, "lower_mark_eV": -3.6, "upper_mark_eV": -0.7}}, "shares_within_0.3_eV_of_the_valence_band_top_percent": {"I 5p": 85, "Cl 3p": 12, "Cd 4d": 1, "the rest": 3}, "shares_within_0.3_eV_of_the_conduction_band_bottom_percent": {"I 5p": 24, "Cl 3p": 2, "the rest": 74}, "shares_of_the_highest_filled_state_percent": {"I 5p": 90, "Cl 3p": 8, "the rest": 2}, "shares_of_the_lowest_empty_state_percent": {"I 5p": 24, "the rest": 76}}, "structure": {"cell": {"a": 5.416, "c": 18.106}, "sites": [["Cs", "4e", 0, 0, 0.3726], ["Cd", "2a", 0, 0, 0], ["I", "4e", 0, 0, 0.1605], ["Cl", "4c", 0, 0.5, 0]], "relaxed_in": "r²SCAN+rVV10", "starting_structure": "a calculated one, made by putting other elements into a structure from the Materials Project or the Crystallography Open Database and relaxing it with the learned potential PET-OMat"}, "ground_state": {"method": "r²SCAN+rVV10", "program": "our DFT code", "energy_above_hull_meV_per_atom": 0, "magnetic_order": "none"}, "notes_on_the_results": {"notes": ["The highest energy at which Cs 5p holds most of the states is −6.41 eV, and the next band begins 2.00 eV above that.", "The rest of the states lies in shells that aren't named, such as most elements' outer s, or in no orbital, as between the atoms. At the conduction-band bottom it is so large that the named shells are a poor description. Most metals' empty p shells aren't projected on, so their neighbours' counts and shares take in part of that weight."]}, "run_times": {"this_property": ["Our DFT code, r²SCAN+rVV10 single point with density of states (7 atoms, 5×5×5 k-mesh, 11×11×11 k-mesh for the density of states): 15 s on 16 vCPUs (AMD EPYC)."]}}